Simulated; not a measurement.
{"formula": "CoCm2(SO4)2(TeO3)2", "space_group": "P-1", "property": "Bader charges", "method": {"name": "r²SCAN+U (U = 2.3 eV on Co), with Bader's analysis of the density", "program": "our DFT code", "known_error": "In our tests on over 100 crystals, our DFT code's and VASP's mean charges of an element differed by 0.01 e in the median, and by about 0.3 e at most, in perchlorates, where our DFT code's match a calculation with all the electrons."}, "notes": ["Sites are numbered by element in the order of the structure's list, and are given only where an element's atoms differ by 0.05 e or more.", "A Bader charge is not an oxidation state: in a salt it's usually smaller, and in an alloy it also counts how the atoms share the space.", "Our own script averages the atoms' charges, and gives any maximum of the density on a bond between two like atoms of a non-metal or metalloid to those atoms.", "The values leave out spin–orbit coupling.", "The remaining notes are on the crystal's structure and ground state.", "Nearly all the compounds of Cm from which the hull is built are copies of like elements' compounds, so a missing competing phase is likelier than usual.", "In our tests on oxides, the gap in r²SCAN with a U missed measured ones by 0.5 eV on average, and was about as often too wide as too narrow.", "With spin–orbit coupling a gap in r²SCAN+U is usually too narrow, so it needn't be nearer the real one than the gap without.", "r²SCAN+U can choose the wrong magnetic order, or give one to a crystal that really has none."], "caution": "The crystal's structure or ground state is in some doubt; see the notes after the results.", "structure": {"cell": {"a": 5.352, "b": 7.962, "c": 8.227, "alpha": 64.48, "beta": 72.65, "gamma": 86.31}, "sites": [["Co", "1a", 0, 0, 0], ["Cm", "2i", 0.088, 0.2505, 0.5177], ["Te", "2i", 0.4814, 0.7326, 0.1554], ["S", "2i", 0.2234, 0.7523, 0.754], ["O", "2i", 0.0792, 0.5946, 0.7646], ["O", "2i", 0.1212, 0.7793, 0.9273], ["O", "2i", 0.1826, 0.92, 0.588], ["O", "2i", 0.2536, 0.9237, 0.1625], ["O", "2i", 0.2555, 0.5666, 0.3907], ["O", "2i", 0.2798, 0.1914, 0.7575], ["O", "2i", 0.5053, 0.7226, 0.7225]], "relaxed_in": "r²SCAN+U (U = 2.3 eV on Co)", "starting_structure": "a guess, made by putting other elements into another crystal's structure, with its cell estimated from like compounds, by learned potentials and a fit to DFT's volumes"}, "values": {"mean_charges_e": {"Co": 1.45, "Cm": 2.27, "Te": 2.4, "S": 4.09, "O": -1.35}, "charges_of_unlike_sites_e": {"O1": -1.41, "O2": -1.42, "O3": -1.42, "O4": -1.26, "O5": -1.26, "O6": -1.26, "O7": -1.43}, "mean_basin_volumes_Å3": {"Co": 8.9, "Cm": 16.9, "Te": 19.7, "S": 3.5, "O": 15.1}}, "ground_state": {"method": "r²SCAN+U", "program": "our DFT code", "energy_above_hull_meV_per_atom": 0, "magnetic_order": "ferrimagnetic", "kind_of_order_is_decided_in_this_method": false}, "notes_on_the_results": {"notes": ["The remaining notes are on the crystal's structure and ground state.", "The magnetic order is undecided, since the lowest states are too close to rank with confidence.", "The gap depends on the order: in r²SCAN+U and on the same k-points, another state, with opposed spins and no net moment, has a gap that is 0.10 eV wider."]}, "run_times": {"this_property": ["Our DFT code, r²SCAN+U single point with Bader charges (21 atoms, 160 k-points, spin-polarised): 5.7 min on 16 vCPUs (Intel Xeon)."]}}